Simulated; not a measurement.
{"formula": "Nb2MoO6", "space_group": "P2/c", "property": "magnetic ground state among collinear orders", "method": {"name": "r²SCAN+U (U = 2.7 eV on Mo)", "program": "dft", "known_error": "On oxides and halides with a U in our tests, it told rightly whether a magnet has a net moment or is an antiferromagnet in 158 of 184, missed measured ordered moments by 0.3 μB on average, and gave an order to 10 of 11 that really have none. Its competing phases and elements may have used one too. Put on one zero, their energies agreed within 0.13 meV per atom in nine of ten, but about one magnetic run in fifty ended in another state."}, "notes": ["The moments are spins alone, and a site's is that within a sphere whose radius is about 0.4 of its atom's shortest bond. That holds only a third to three quarters of a 4d or 5d ion's spin.", "A label such as Nb2 counts that element's sites, in the structure's order.", "The gap in r²SCAN+U may be too narrow, but a U on Mo or W can also open a gap in a crystal that is really a metal."], "caution": "Some of these results are doubtful; see the notes after them.", "values": {"magnetic_order": "antiferromagnetic", "kind_of_order_is_decided_in_this_method": false, "net_moment_μB_per_formula_unit": 0.0, "site_moments_μB": {"Nb2": [0.04, -0.04], "Nb1": [0.42, -0.42], "Mo": [1.8, -1.8]}, "list_of_orders_from_another_structure_or_filling": [{"order": "parallel spins", "energy_meV_per_magnetic_atom": 0}, {"order": "the ground state's order (spins opposed in none of the Mo–Mo pairs at 4.57 Å and 1/3 at 5.20 Å)", "energy_meV_per_magnetic_atom": 29}, {"order": "spins opposed in all of the Mo–Mo pairs at 4.57 Å and 2/3 at 5.20 Å (no moment on Nb)", "energy_meV_per_magnetic_atom": 44}, {"order": "spins opposed in half of the Mo–Mo pairs at 4.57 Å and 2/3 at 5.20 Å", "energy_meV_per_magnetic_atom": 45}]}, "structure": {"cell": {"a": 4.603, "b": 9.051, "c": 5.152, "beta": 90.23}, "sites": [["Nb", "2e", 0, 0.0673, 0.25], ["Nb", "2e", 0, 0.4071, 0.25], ["Mo", "2f", 0.5, 0.7454, 0.25], ["O", "4g", 0.229, 0.2511, 0.4075], ["O", "4g", 0.2323, 0.4279, 0.9251], ["O", "4g", 0.2465, 0.0845, 0.9141]], "relaxed_in": "r²SCAN+U (U = 2.7 eV on Mo)", "starting_structure": "a calculated one from the Alexandria database"}, "ground_state": {"method": "r²SCAN+U", "program": "dft", "energy_above_hull_meV_per_atom": 71}, "notes_on_the_results": {"notes": ["By their coarse meshes of k-points, the list's energies can be several meV off.", "The runs in the list of orders had another structure, spin state or filling of the orbitals than the ground state, so their energies don't measure the coupling of its spins.", "The crystal's relaxation began in space group P-31m with 9 atoms in the primitive cell, and didn't keep that symmetry.", "The lowest calculated mixture of competing phases rests on the fitted energy of Mo, with which that metal's compounds are usually off by 0.1 eV for each of its atoms, and seldom by over 0.3. Alloys and other metal-rich compounds of Mo are left out in r²SCAN+U, and one of them might lower the mixture.", "The magnetic order is undecided, since the lowest states are too close to rank with confidence. One of them has a net moment of 4.0 μB per formula unit, and the values are for another. Spins are parallel out to 4.60 Å, and opposed in all of the Mo–Mo pairs at 5.13 Å and in none at 5.15 Å. The spins form (010) layers 4.4 to 4.6 Å apart, two up and two down.", "This is the lowest state found from 12 collinear starts. The list's distances and energies, per Mo, are from rougher runs with fewer k-points, on the structure to which parallel spins first relaxed. With the two compared states relaxed and with the full k-points, this state lies 0.8 meV per Mo below parallel spins. The list leaves out further states, from +50 up.", "This order ends lower than in the list, after a relaxation that strains the crystal by up to 1.0% and shifts atoms by up to 0.14 Å.", "Parallel spins gain 115 meV per Mo on leaving the crystal's symmetry, under which the electrons share a degenerate level's orbitals equally. That comes from filling some of those orbitals rather than others, together with the distortion, and mostly from the filling if the atoms hardly move. The comparison of the orders allows for it.", "The electrons with a U may settle in several states, and this is the lowest that a search found in this cell."]}}